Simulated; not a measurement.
{"formula": "Al", "space_group": "P-62m", "property": "plasma frequency and Fermi velocity", "method": {"name": "r²SCAN", "program": "The DFT code and BoltzTraP2 26.3.1", "known_error": "In our tests on 28 metals, its plasma frequencies missed the measured ones by 13% in the median and were mostly too high, most of all in the magnets Fe and FeSn, at 1.7 and 2.6 times the measured."}, "notes": ["BoltzTraP2 interpolated the bands from 2013 irreducible k-points. The sums over the Fermi surface are at 300 K, without spin–orbit coupling. The plasma frequency is Drude's, unscreened. All electrons are taken to have one mean free path λ, which isn't calculated. Correlations that make electrons heavier are left out."], "caution": "The crystal's structure or ground state is in some doubt; see the notes after the results.", "structure": {"cell": {"a": 7.774, "c": 2.793}, "sites": [["Al", "1a", 0, 0, 0], ["Al", "2d", "1/3", "2/3", 0.5], ["Al", "3f", 0.3657, 0, 0], ["Al", "3g", 0.6979, 0, 0.5]], "relaxed_in": "r²SCAN", "starting_structure": "a calculated one from the Alexandria database"}, "values": {"plasma_frequency_eV": 9.9, "rms_fermi_velocity_1e5_m_per_s": 12.1, "resistivity_times_mean_free_path_1e-16_ohm_m2": 6.51, "lowest_plasma_frequency_eV": 9.43, "highest_plasma_frequency_eV": 10.12, "resistivity_times_mean_free_path_along_best_axis_1e-16_ohm_m2": 6.37, "resistivity_times_mean_free_path_along_worst_axis_1e-16_ohm_m2": 6.79}, "measured": ["Measured on Al (Fm-3m): plasma energy 15.3 eV (Drude fit to optical data).", "Measured on Al (Fm-3m): plasma energy 14.76 eV (Drude parameter).", "Measured on Al (Fm-3m): plasma energy 15 eV.", "Measured on Al (Fm-3m): product of resistivity and mean free path 7.6 10⁻¹⁶ Ω m² (single crystal, by Fuchs' model, residual resistivity against thickness)."], "ground_state": {"method": "r²SCAN", "program": "dft", "energy_above_hull_meV_per_atom": 67, "magnetic_order": "none"}, "notes_on_the_results": {"notes": ["The plasma frequency is 10.12 eV in the ab plane and 9.43 along c, with a root mean square of 9.90. On their own k-mesh, these sums have 0.42 states per eV and atom at the Fermi level.", "The resistivity times λ is 6.37 × 10⁻¹⁶ Ω m² in the ab plane and 6.79 along c, with a harmonic mean of 6.51.", "The remaining notes are on the crystal's structure and ground state.", "Another structure of this formula, a measured one (COD 9012002) in space group Fm-3m, lies 65 meV per atom below the crystal."]}, "run_times": {"this_property": ["r²SCAN single point with band energies, 2 runs (9 atoms, 350 k-points): 11 s (bands at 63 k-points) and 13 s (bands at 144 k-points) on 4 vCPUs (AMD EPYC).", "r²SCAN single point with band energies, 7 runs (9 atoms, 350 k-points): from 7 s (bands at 323 k-points) to 17 s (bands at 2,013 k-points) on 16 vCPUs (AMD EPYC), summing to 69 s.", "BoltzTraP2, band interpolation and Boltzmann transport, 5 runs (9 atoms, 8 bands): from 15 s (144 irreducible k-points) to 70 s (2,013 irreducible k-points) on 4 vCPUs (AMD EPYC), summing to 2.4 min.", "Together these used 30 vCPU-minutes."]}}